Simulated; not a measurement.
{"formula": "LaCrRuO6", "space_group": "P-1", "property": "refractive index and optical absorption", "method": {"name": "r²SCAN+U by independent particles, moved to HSE06's gap, without excitons, local fields, phonons or spin–orbit coupling", "program": "dft", "known_error": "We have no test on magnets, and in our tests on 54 other crystals with direct gaps over 1.2 eV, it missed the refractive index measured below the gap by 3% on average."}, "notes": ["The onsets share the error of HSE06's gap. In our tests on 44 magnetic insulators of 3d metals, HSE06 missed the measured gap, mostly an edge of absorption, by 0.7 eV on average, and was usually too wide.", "The remaining notes are on the crystal's structure and ground state.", "r²SCAN+U can choose the wrong magnetic order, or give one to a crystal that really has none.", "With a U, an order of the d orbitals can distort a crystal far more than it really does."], "caution": "Some of these results are doubtful; see the notes after them.", "values": {"refractive_index_at_long_wavelengths": 2.43, "electronic_permittivity": 5.9, "refractive_index_at_589_nm": 2.83, "refractive_index_at_589_nm_by_polarisation": {"at 25° from c": 2.39, "at 55° from b": 2.9, "at 23° from a": 3.15}, "birefringence_at_long_wavelengths": 0.341, "birefringence_at_589_nm": 0.76, "abbe_number": null, "onset_of_direct_absorption_at_1_per_μm_eV": 2.21, "onset_above_band_gap_eV": 0.0, "onset_of_direct_absorption_at_10_per_μm_eV": 2.27, "direct_absorption_at_589_nm_per_μm": 0, "efficiency_of_an_ideal_solar_cell_0.5_μm_thick_by_direct_absorption_percent": 18.4}, "structure": {"cell": {"a": 5.066, "b": 5.084, "c": 10.365, "alpha": 90.19, "beta": 90.73, "gamma": 119.14}, "sites": [["La", "1a", 0, 0, 0], ["La", "1b", 0, 0, 0.5], ["Cr", "2i", 0.3308, 0.6723, 0.2507], ["Ru", "2i", 0.3314, 0.6711, 0.7502], ["O", "2i", 0.0062, 0.3729, 0.3544], ["O", "2i", 0.0085, 0.6226, 0.147], ["O", "2i", 0.3673, 0.3684, 0.65], ["O", "2i", 0.3704, 0.3721, 0.1491], ["O", "2i", 0.3726, 0.0033, 0.8556], ["O", "2i", 0.3779, 0.9903, 0.3533]], "relaxed_in": "r²SCAN+U (U = 1 eV on Cr)", "starting_structure": "a calculated one from the Open Quantum Materials Database"}, "ground_state": {"method": "r²SCAN+U", "program": "dft", "energy_above_hull_meV_per_atom": 31, "magnetic_order": "antiferromagnetic", "kind_of_order_is_decided_in_this_method": false}, "notes_on_the_results": {"notes": ["Every transition is moved up by 1.54 eV, which makes the least direct gap 2.21 eV, as in HSE06. That is also its band gap.", "The transition across r²SCAN+U's least direct gap is forbidden or nearly so: its Kane energy 2|p|²/m is under 0.01 eV. No transition at that point up to 3.0 eV higher has a mean Kane energy of 1 eV. But absorption is strong just above that gap, so the transition across the least direct gap doesn't describe the edge.", "The polarisations' onsets lie close together: their spread, from where one reaches 1 per μm to where all do, is 0.04 eV.", "Up to 9 eV, the mean ε₂, smoothed by 0.1 eV, has peaks of 3.2 at 2.7 eV, 3.6 at 3.6 eV, 4.6 at 4.9 eV and 7.2 at 7.3 eV.", "The mean index rises by 0.1927 from 656 to 486 nm, for an Abbe number of 9.5, which doesn't count, since the crystal absorbs at or near those wavelengths.", "Sunlight (AM1.5G) offers 10.5 mA/cm² above the band gap of 2.21 eV, of which a film 500 nm thick on a mirror, with no reflection at its front, absorbs 10.5. With only the radiative loss of a perfect absorber with that gap, a film's efficiency would be 18.4%. That is as uncertain as the absorption near the edge.", "The shift exceeds the gap that it corrects, so the strength of the absorption near the edge is uncertain. Where that absorption is strong, the index is uncertain too, even at long wavelengths. In a magnet one shift for all transitions is crude, and those within an ion's own shell, which colour many such crystals, are missing. r²SCAN+U misplaces the f levels of La, so the transitions from or to them are unreliable.", "HSE06 can hold up moments and open a false gap in a compound of a 4d or 5d metal that is really a metal, as many ruthenates and molybdates are.", "The remaining notes are on the crystal's structure and ground state.", "The crystal's structure is within 0.1 Å of space group C2/c.", "The crystal's relaxation began in space group P-31c with 18 atoms in the primitive cell, and didn't keep that symmetry.", "The magnetic order is undecided, since the states that were compared may fill their orbitals differently.", "The crystal has moments on Ru, which has no U, and in our tests on such compounds the gap in r²SCAN+U was typically a third of HSE06's.", "The ground state leaves out spin–orbit coupling, which is strong on Ru, and can change or remove the moments, and with them the order and any gap."]}, "run_times": {"this_property": ["HSE06 single point with band energies (36 atoms, 16 k-points, bands at 5 k-points, spin-polarised): 2.4 min on 16 vCPUs (AMD EPYC).", "r²SCAN+U single point with independent-particle optics (36 atoms, 96 k-points, 48-point k-mesh for the optics, 345 bands, k·p interpolation between the k-points, spin-polarised): 3.8 min on 16 vCPUs (AMD EPYC).", "r²SCAN+U single point with independent-particle optics (36 atoms, 96 k-points, 1 k-point for the optics, 134 empty bands, spin-polarised): 2.0 min on 16 vCPUs (AMD EPYC).", "Together these used 2.2 vCPU-hours."]}}